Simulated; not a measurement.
{"formula": "CuSbS2", "space_group": "Pnma", "property": "relaxed structure and ground state", "method": {"name": "LAK", "program": "VASP 6.6.1", "in_general": "The crystal is relaxed with density functional theory in VASP, a plane-wave PAW code, using LAK, a meta-GGA functional, with spin. DFT starts from a learned potential's guess (PET-MAD or PET-OMat) where that lies near the starting structure, and from the starting structure too where the guess goes far. A few collinear magnetic orders are tried wherever a moment survives, and the relaxation keeps the starting symmetry unless such an order lowers it. All this is at 0 K, for perfectly ordered crystals, without zero-point energy, spin–orbit coupling, a Hubbard U or long-range dispersion forces. VASP gives the energies, forces and stresses, and our own optimiser moves the atoms and the cell, with the stress corrected for the finite cutoff."}, "values": {"volume_Å3_per_atom": 23.11, "density_g_per_cm3": 4.48, "formation_energy_eV_per_atom": -0.344, "band_gap_eV": 0.82, "least_direct_gap_eV": 0.85, "magnetic_order": "none"}, "structure": {"cell": {"a": 6.206, "b": 3.859, "c": 15.438}, "sites": [["Cu", "4c", 0.2448, 0.25, 0.1764], ["Sb", "4c", 0.2612, 0.25, 0.9228], ["S", "4c", 0.1215, 0.25, 0.3202], ["S", "4c", 0.3782, 0.25, 0.6065]], "relaxed_in": "LAK", "starting_structure": "a measured one from the Crystallography Open Database", "before_relaxation": {"space_group": "Pnma", "cell": {"a": 6.016, "b": 3.797, "c": 14.499}, "sites": [["Cu", "4c", 0.2463, 0.25, 0.1721], ["Sb", "4c", 0.2755, 0.25, 0.9364], ["S", "4c", 0.131, 0.25, 0.3213], ["S", "4c", 0.376, 0.25, 0.596]]}}, "measured": ["Measured at an unlisted temperature: a = 6.016 Å, b = 3.797 Å and c = 14.499 Å (Razmara et al., Mineralogical Magazine, 1997; COD 9009503). The relaxed volume is 11.6% larger. In the measured cell, the relaxed fractional coordinates put every atom within 0.22 Å of its measured place."], "notes_on_the_results": {"notes": ["Relaxed CuSbS₂: space group Pnma, 16 atoms in the primitive cell, 23.11 Å³ per atom, 4.48 g/cm³", "Neighbours: Cu has 4 S (3 at 2.34 and 1 at 2.35 Å) [CuS₄ tetrahedron]. Sb has 3 S (1 at 2.42 and 2 at 2.60 Å) [SbS₃ trigonal pyramid]. S1 has 2 Cu at 2.34 and 2.35 Å (110° apart) and 2 Sb at 2.60 Å. S2 has 2 Cu at 2.34 Å and 1 Sb at 2.42 Å. The shortest Cu–Cu distance is 3.85 Å, Sb–Sb 3.86 Å and Cu–Sb 3.92 Å.", "The strongest bonds, judged by their lengths, form layers, and the shortest contact between those is Sb–S at 3.54 Å.", "Formation energy: −0.344 eV per atom, from fcc Cu (space group Fm-3m), rhombohedral Sb (space group R-3m) and orthorhombic S₈ (space group Fddd).", "Magnetism: no moments survive from a start with parallel spins.", "Band gap (LAK): 0.82 eV, indirect, from Γ to a point near k = (0.18, 0, 0.14). At their nearest, the two edges' k-points lie 0.19 Å⁻¹ apart. The least direct gap is 0.85 eV, at a point near k = (0.14, 0, 0). Here k is in the reciprocal axes of the conventional cell."]}, "run_times": {"this_calculation": ["VASP, LAK single point (16 atoms, 16 k-points, spin-polarised, light settings): 8.4 min on 4 vCPUs (AMD EPYC).", "VASP, LAK single point (16 atoms, 64 k-points): 4.6 min on 16 vCPUs (AMD EPYC).", "The learned potential PET-OMat, finite-difference Hessian to precondition DFT's relaxation, 3 runs (16 atoms): 10 to 11 s each on 4 vCPUs, summing to 32 s.", "VASP, LAK relaxation, 3 runs (16 atoms): from 6.8 min (56 k-points, 3 steps) to 32 min (16 k-points, 10 steps) on 16 vCPUs, summing to 52 min.", "VASP, LAK single point with band energies (16 atoms, 56 k-points, bands at 116 k-points): 20 min on 16 vCPUs (Intel Xeon).", "Together these used 21 vCPU-hours."]}}